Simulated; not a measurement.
{"material": "4 layers of MoSe₂, stacked as AbA CaC AbA BcB", "series": ["4 layers of MoSe₂: the stacking changes"], "method": "Plane-wave PAW DFT in VASP, with static nuclei and a dipole correction, for a free-standing stack. It's relaxed in r²SCAN+rVV10 at 380 eV and 12×12 k-points, and again in each of rev-vdW-DF2, optB86b-vdW and LDA, on that method's own lattice. The lattice is the lone layer's. HSE06-D3(BJ) gives single points on the r²SCAN+rVV10 structures, at 350 eV and 6×6 k-points. Levels are generalised Kohn–Sham ones, on the mesh and the lines of symmetry, or for HSE06 on its mesh and at the main method's edges and valleys. Spin–orbit coupling is left out unless it's named, and starts with spin were tried in r²SCAN+rVV10. Each layer's type of structure is assumed, and it may never have been made in that form. The stacking is chosen, and keeps its threefold symmetry. It needn't be the lowest. The FFT grids are set by hand, so that compared runs share them, and VASP warns wherever one is under its accurate size.", "definitions": "A stacking's letters are its planes' sites from the bottom, with capitals for the anions and a space between layers. Two layers are parallel if the sites run the same way from the first plane of each to its second. The binding energy is against the layers alone on the same lattice, per area of one interface, and a spacing is between the facing planes of atoms. The potential's step is the electrostatic potential in the vacuum above less that below, and so is positive where the dipole points up. An electron's vacuum level is that much higher below than above. The polarisation is the dipole per area, which is ε₀ times the step. The moved electrons are those that cross the middle of a gap as the layers are put together.", "known_errors": ["Against measurements, r²SCAN+rVV10's mean absolute error, as a share of their mean, is 16% for the steps of BN's and four dichalcogenides' parallel stacks of 2 to 6 layers (chiefly Wang et al., arXiv:2108.07659, and Cao et al., arXiv:2407.20303; 14 values, mostly too low; 18% in changes between like cases, with 13 of 16 the right way; mark met); 0.3% for hexagonal layers' lattice constants, against their bulk crystals' (11 values, mostly too high; 2.2% in changes between like cases, with 53 of 53 the right way; mark met); 1.6% for the distances between layers' middles, against their bulk crystals' (13 values, mostly too high; 3.4% in changes between like cases, with 67 of 67 the right way; mark met). The marks are our own, and were set beforehand.", "r²SCAN+rVV10's steps are 10% off measured ones in bilayers and 20% in thicker stacks, for BN and dichalcogenides. It puts MoS₂'s above those of WS₂, MoSe₂ and WSe₂, where the one study of all four puts it lowest.", "The LDA has no long-range dispersion. Its binding energies in an early sample of bilayers differ from r²SCAN+rVV10's by 34% (144 cases, mostly below, and 50% at worst).", "Band edges and gaps weren't checked against measurements. These methods' gaps, HSE06's included, are usually under a free layer's quasiparticle gap."], "layers": [{"layer": "MoSe₂", "structure": "trigonal prismatic (H)", "r²SCAN+rVV10": {"own_lattice_constant_A": 3.302, "strain_percent": 0.0, "size_of_its_own_step_V": 0.0}}], "each_layer_against_the_one_below": ["parallel", "parallel", "parallel"], "lattice_constant_A": {"r²SCAN+rVV10": 3.302, "rev-vdW-DF2": 3.294, "optB86b-vdW": 3.291, "LDA": 3.244}, "binding_energy_meV_per_A2": {"r²SCAN+rVV10": 21.69, "LDA": 12.89}, "spacings_from_the_bottom_A": {"r²SCAN+rVV10": [3.253, 3.246, 3.254], "rev-vdW-DF2": [3.156, 3.156, 3.154], "optB86b-vdW": [3.169, 3.169, 3.167], "LDA": [3.042, 3.046, 3.04]}, "potential's_step_mV": {"r²SCAN+rVV10": -49.6, "rev-vdW-DF2": -54.9, "optB86b-vdW": -52.3, "LDA": -69.0, "HSE06-D3(BJ)": -48.0}, "methods_agree_on_its_sign": "yes", "polarisation_pC_per_m": {"r²SCAN+rVV10": -0.439, "rev-vdW-DF2": -0.486, "optB86b-vdW": -0.463, "LDA": -0.611, "HSE06-D3(BJ)": -0.425}, "rise_of_the_mean_potential_at_the_atoms_from_each_layer_to_the_next_mV": {"r²SCAN+rVV10": [53.8, -48.1, -55.4], "rev-vdW-DF2": [61.4, -52.7, -63.5], "rev-vdW-DF2 with spin–orbit coupling": [61.2, -52.7, -63.3], "optB86b-vdW": [58.0, -50.3, -60.0], "LDA": [78.3, -65.9, -81.3], "HSE06": [52.7, -46.6, -54.1]}, "electrons_moved_up_across_each_gap_1e12_per_cm2": {"r²SCAN+rVV10": [-1.58, 1.53, 1.56]}, "gap_eV": {"r²SCAN+rVV10": 1.129, "rev-vdW-DF2": 0.939, "rev-vdW-DF2 with spin–orbit coupling": 0.916, "optB86b-vdW": 0.966, "LDA": 0.849, "HSE06": 1.549}, "valence_and_conduction_edges_against_the_vacuum_above_eV": {"r²SCAN+rVV10": [-5.303, -4.174], "rev-vdW-DF2": [-5.301, -4.362], "rev-vdW-DF2 with spin–orbit coupling": [-5.285, -4.369], "optB86b-vdW": [-5.265, -4.299], "LDA": [-5.269, -4.42], "HSE06": [-5.5, -3.952]}, "their_places": {"r²SCAN+rVV10": ["Γ, with 6%, 30%, 47% and 17% on the layers from the bottom", "0.56 of the way from Γ to K, with 16%, 46%, 30% and 8% on the layers from the bottom"], "rev-vdW-DF2 with spin–orbit coupling": ["Γ, with 5%, 27%, 48% and 19% on the layers from the bottom", "0.56 of the way from Γ to K, with 16%, 46%, 30% and 8% on the layers from the bottom"], "HSE06": ["Γ, with 7%, 31%, 46% and 16% on the layers from the bottom", "0.56 of the way from Γ to K, with 16%, 45%, 31% and 8% on the layers from the bottom"]}, "r²SCAN+rVV10_structure": {"cell_A": [[2.8598, -1.6511, 0.0], [2.8598, 1.6511, 0.0], [0.0, 0.0, 37.0]], "fractional_positions": {"Se": "0.0000 0.0000 0.1886; 0.0000 0.0000 0.2784; 0.6667 0.6667 0.3663; 0.6667 0.6667 0.4561; 0.0000 0.0000 0.5439; 0.0000 0.0000 0.6337; 0.3333 0.3333 0.7216; 0.3333 0.3333 0.8114", "Mo": "0.3333 0.3333 0.2335; 0.0000 0.0000 0.4112; 0.3333 0.3333 0.5887; 0.6667 0.6667 0.7665"}}, "run_times": ["r²SCAN+rVV10 relaxation in VASP, 3 runs (3 atoms): 43 to 107 s each on 8 vCPUs (AMD EPYC).", "r²SCAN+rVV10 relaxation in VASP (12 atoms): 537 s on 16 vCPUs (AMD EPYC).", "r²SCAN+rVV10 single point and bands in VASP (12 atoms): 404 s on 32 vCPUs (AMD EPYC).", "rev-vdW-DF2 relaxation in VASP, 3 runs (3 to 12 atoms): 55 to 453 s each on 8 vCPUs (AMD EPYC, Intel Xeon).", "rev-vdW-DF2 single point and bands in VASP (12 atoms): 211 s on 16 vCPUs (AMD EPYC).", "rev-vdW-DF2 single point and bands with spin–orbit coupling in VASP (12 atoms): 532 s on 32 vCPUs (AMD EPYC).", "optB86b-vdW relaxation in VASP, 3 runs (3 to 12 atoms): 57 to 416 s each on 8 vCPUs (AMD EPYC).", "optB86b-vdW single point and bands in VASP (12 atoms): 217 s on 16 vCPUs (AMD EPYC).", "LDA relaxation in VASP, 3 runs (3 to 12 atoms): 30 to 476 s each on 8 vCPUs (AMD EPYC).", "LDA single point and bands in VASP (12 atoms): 168 s on 16 vCPUs (AMD EPYC).", "r²SCAN+rVV10 single points with spin in VASP (12 atoms): 779 s on 16 vCPUs (AMD EPYC).", "r²SCAN+rVV10 single points of the layers, together and alone, in VASP (12 atoms): 383 s on 16 vCPUs (Intel Xeon).", "HSE06-D3(BJ) single point in VASP (12 atoms): 871 s on 32 vCPUs (AMD EPYC)."]}